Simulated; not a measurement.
{"formula": "Y5PtIn2", "space_group": "Pbam", "property": "Bader charges", "method": {"name": "r²SCAN, with Bader's analysis of the density", "program": "our DFT code", "known_error": "In our tests on over 100 crystals, our DFT code's and VASP's mean charges of an element differed by 0.01 e in the median, and by about 0.3 e at most, in perchlorates, where our DFT code's match a calculation with all the electrons."}, "notes": ["Sites are numbered by element in the order of the structure's list, and are given only where an element's atoms differ by 0.05 e or more.", "A Bader charge is not an oxidation state: in a salt it's usually smaller, and in an alloy it also counts how the atoms share the space.", "Our own script averages the atoms' charges, and gives any maximum of the density on a bond between two like atoms of a non-metal or metalloid to those atoms.", "Electrons between the atoms, as in an electride, count as an atom's unless the density has a maximum there.", "The values leave out spin–orbit coupling."], "structure": {"cell": {"a": 7.376, "b": 12.563, "c": 4.762}, "sites": [["Y", "2a", 0, 0, 0], ["Y", "4g", 0.1353, 0.2899, 0], ["Y", "4h", 0.1812, 0.5784, 0.5], ["Pt", "2c", 0, 0.5, 0], ["In", "4h", 0.0877, 0.8349, 0.5]], "relaxed_in": "r²SCAN", "starting_structure": "a calculated one from the Alexandria database"}, "values": {"mean_charges_e": {"Y": 1.47, "Pt": -2.89, "In": -2.24}, "charges_of_unlike_sites_e": {"Y1": 1.36, "Y2": 1.52, "Y3": 1.48}, "mean_basin_volumes_Å3": {"Y": 18.9, "Pt": 41.2, "In": 42.4}}, "ground_state": {"method": "r²SCAN", "program": "our DFT code", "energy_above_hull_meV_per_atom": 38, "magnetic_order": "none"}, "run_times": {"this_property": ["Our DFT code, r²SCAN single point with Bader charges (16 atoms, 210 k-points): 21 s on 16 vCPUs (Intel Xeon)."]}}